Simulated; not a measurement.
{"formula": "RbLi2PSe4", "space_group": "I-42m", "property": "effective masses", "method": {"name": "r²SCAN+rVV10 without spin–orbit coupling or phonons, as the bare bands' conductivity masses, averaged over each edge's carriers at 300 K", "program": "The DFT code and BoltzTraP2 26.3.1", "known_error": "In our tests against HSE06 with spin–orbit coupling, r²SCAN's mean masses were 8% off for the electrons of 12 semiconductors and 13% off for the holes of nine, which were mostly too light."}, "notes": ["A carrier's mass is the harmonic mean over directions.", "The distance to the next band is the least at one k-point, among the states within 0.1 eV of the edge.", "Coordinates of k are in the reciprocal axes of the conventional cell.", "The remaining notes are on the crystal's structure and ground state.", "The gap in r²SCAN+rVV10 is typically 20 to 30% too narrow, by our tests."], "values": {"electron_mass_mₑ": 0.57, "electron_masses_by_direction_mₑ": {"in the ab plane": 0.63, "along c": 0.49}, "electron_density_of_states_mass_mₑ": 0.57, "effective_density_of_conduction_states_at_300_K_per_cm3": 1.1e+19, "conduction_bottom_at": "zone-boundary point k = (0, 0, 1)", "distance_to_the_next_conduction_band_eV": 1.92, "hole_mass_mₑ": 1.8, "hole_masses_by_direction_mₑ": {"in the ab plane": 1.9, "along c": 1.7}, "hole_density_of_states_mass_mₑ": 2.6, "effective_density_of_valence_states_at_300_K_per_cm3": 1e+20, "valence_top_at": "zone-boundary point k = (0, 0, 1)", "distance_to_the_next_valence_band_eV": 0.03}, "structure": {"cell": {"a": 6.906, "c": 8.525}, "sites": [["Rb", "2a", 0, 0, 0], ["Li", "4d", 0, 0.5, 0.25], ["P", "2b", 0, 0, 0.5], ["Se", "8i", 0.1859, 0.1859, 0.3518]], "relaxed_in": "r²SCAN+rVV10", "starting_structure": "a calculated one from the Alexandria database"}, "ground_state": {"method": "r²SCAN+rVV10", "program": "dft", "energy_above_hull_meV_per_atom": 4, "magnetic_order": "none"}, "run_times": {"this_property": ["r²SCAN+rVV10 single point with band energies, 3 runs (8 atoms, 75 k-points): from 13 s (bands at 9 k-points) to 18 s (bands at 40 k-points) on 4 vCPUs (Intel Xeon), summing to 47 s.", "r²SCAN+rVV10 single point with band energies, 4 runs (8 atoms, 75 k-points): from 13 s to 28 s (both of those: bands at 320 k-points) on 16 vCPUs (Intel Xeon), summing to 76 s.", "BoltzTraP2, band interpolation and Boltzmann transport (8 atoms, 4 bands, 315 irreducible k-points): 13 s on 4 vCPUs (AMD EPYC).", "Together these used 24 vCPU-minutes."]}}